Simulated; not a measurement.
{"formula": "Ba3Sr3Pd4", "space_group": "Amm2", "property": "orbital make-up of the electronic states", "method": {"name": "r²SCAN, with Löwdin's projections of the states", "program": "our DFT code", "known_error": "In our tests on 61 crystals, our DFT code and VASP agreed within 0.05 eV on a centre and 1 point on a share nine times in ten, but another choice of orbitals often changes a share by 10 to 60% of itself, and typically moves a centre by 0.1 eV, or by 0.3 for an early metal's d and 0.7 for a metal's p."}, "notes": ["Our DFT code projects the states on free atoms' orbitals, made orthogonal by Löwdin's method, and our own script averages over energy, so counts and shares are approximate.", "A shell's centre is the mean energy of the middle 80% of its filled states, over all its element's atoms, and its marks are the means around their 10% and 90% points. Its count includes its share of the bonds, so a formally empty shell has one too.", "Energies are from the Fermi level, and states are counted down to −12 eV, or −17 for Ba 5p. A shell may have gaps between its marks, so its centre is a mean and needn't be a level. Weight in a distant band can pull a mark far out, and the centre too.", "Densities of states are of both spins, and are converged to about 5%, except beside narrow peaks and in dips. Those at the Fermi level are averaged over about 0.1 eV, so beside a steep edge they take in its tail.", "The rest of the states lies in shells that aren't named, such as most elements' outer s, or in no orbital, as between the atoms. Most metals' empty p shells aren't projected on, so their neighbours' counts and shares take in part of that weight.", "The empty d shells of Ba and Sr are projected on for the shares, and not for the counts.", "The d shells of Ba and Sr are wide enough to take in part of the neighbours' states, so their weight at the Fermi level can be too high.", "These states are calculated without spin–orbit coupling, which would split Ba 5p."], "structure": {"cell": {"a": 4.636, "b": 11.828, "c": 11.82}, "sites": [["Ba", "2a", 0, 0, 0], ["Ba", "4d", 0, 0.1616, 0.3423], ["Sr", "2a", 0, 0, 0.6776], ["Sr", "4e", 0.5, 0.2473, 0.5932], ["Pd", "2b", 0.5, 0, 0.2218], ["Pd", "2b", 0.5, 0, 0.4711], ["Pd", "4e", 0.5, 0.1204, 0.8368]], "relaxed_in": "r²SCAN", "starting_structure": "a calculated one from the Alexandria database"}, "values": {"filled_shells": {"Ba 5p": {"electrons_per_atom": 6.0, "centre_eV": -13.92, "lower_mark_eV": -14.1, "upper_mark_eV": -13.7}, "Pd 4d": {"electrons_per_atom": 9.7, "centre_eV": -2.47, "lower_mark_eV": -3.0, "upper_mark_eV": -1.9}}, "states_at_the_fermi_level_per_eV_per_atom": 0.29, "mean_states_per_eV_per_atom_in_ranges_from_the_fermi_level": {"−1.5 to 0 eV": 0.51, "−0.3 to 0 eV": 0.36, "0 to 0.3 eV": 0.36, "0 to 1.5 eV": 0.8}, "shares_at_the_fermi_level_percent": {"Ba 5d": 38, "Sr 4d": 26, "Pd 4d": 8, "the rest": 29}, "states_at_the_fermi_level_per_eV_per_atom_of_its_element": {"Ba 5d": 0.36, "Sr 4d": 0.25, "Pd 4d": 0.057}}, "ground_state": {"method": "r²SCAN", "program": "our DFT code", "energy_above_hull_meV_per_atom": 46, "magnetic_order": "none"}, "notes_on_the_results": {"notes": ["Within 1.5 eV of the Fermi level the density of states, per eV and atom and averaged over about 0.1 eV, is highest (1.54) at +1.40 eV. Within 1.5 eV of the Fermi level it is lowest (0.18) at the lower end of that range."]}, "run_times": {"this_property": ["Our DFT code, r²SCAN single point with density of states, 2 runs (10 atoms, 200 k-points, 896-point k-mesh for the density of states): 67 to 70 s each on 16 vCPUs (AMD EPYC).", "Of these, the runs added for the analysis of the shells (methods run: r²SCAN) used 18 vCPU-minutes.", "Of these, the runs added for the analysis of the Fermi level (methods run: r²SCAN) used 19 vCPU-minutes.", "A calculation may also rest on runs that weren't added for it."]}}